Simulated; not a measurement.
{"molecule": "Ge(SiH3)4", "what": "The cross section and rate for the ionisation of tetrakis(silyl)germane by electrons, with its polarisability, in the gas", "formula": "H12GeSi4", "ligands": {"SiH3": "silyl"}, "about": "Each species is calculated as one molecule in vacuum, in its lowest form found. Molecules are chosen to fill series, and some have never been made.", "series": ["The ions of M(SiH3)4, in the gas", "The ions of GeX4, in the gas", "The ions of GeH₄₋ₙ(SiH3)ₙ, in the gas", "The ions of GeMe₄₋ₙ(SiH3)ₙ, in the gas", "The ions of Ge(SiH3)ₙ, in the gas"], "method": {"structure": "The lowest form found of the neutral, a singlet, from starts that the learned potential OrbMol-v2 proposed. It was relaxed in ωB97X-D3(BJ), in PySCF.", "cross_section": "The binary-encounter-Bethe (BEB) model of Kim and Rudd (Phys. Rev. A 50, 3954), a formula with no fitted constant, on the binding and kinetic energies of Hartree–Fock orbitals from PySCF 2.15.1. Those are in def2-TZVP. The level with the largest share (95%) of the orbital that ωB97X-D3(BJ)'s ion lacks is moved to ωB97M-V's vertical ionisation energy, as is any that lies above that, and the others keep Hartree–Fock's energies, which are often too deep. The rates depend strongly on those levels, so they're rougher than the peak. It's the total over all the ions that a collision gives, but leaves out excitation followed by autoionisation. Orbitals of like energies are listed together. Atoms beyond Ne have that basis uncontracted, and SBKJC core potentials, after Huo and Kim (Chem. Phys. Lett. 319, 576). Ionisation from those cores is left out.", "on_G₀W₀'s_levels": "The same sum, on ωB97X-D3(BJ)'s orbitals in that basis, with their binding energies from PySCF's G₀W₀ (density-fitted, by analytic continuation), and with no level moved. Each estimates a band of the photoelectron spectrum, without spin–orbit coupling, though beyond about 20 eV a real band often breaks up into satellites. Levels that DFT puts deeper than 40 eV only keep DFT's energies, and are marked so. A level's make-up is Löwdin's, in the free atoms' orbitals.", "dipole_and_polarisability": "ωB97M-V without its VV10 term, in PySCF, with all electrons in x2c-TZVPPall and diffuse functions. The polarisability is the electronic part alone, from the dipole in small static fields."}, "checks_against_measurements": ["On 13 measured peak cross sections of main-group molecules (etchants, CO2 and halides of Si, Ga, Ge and Sn), BEB on Hartree–Fock's levels is off by a mean of 1.54 Å² (20.6%), and it misses the limits that were set beforehand (20% in values, 50% in their differences, and 85% of those with the right sign). Its mean signed error is -9.8%, and its largest is 3.71 Å². Its differences between related molecules are 38% off, and 10 of the 11 that are clearly not zero have the right sign. On those 13, BEB on G₀W₀'s levels is off by 22.7%, and misses the limits too. On 7 more (alcohols, oxides of nitrogen and C2H2), which are too few to judge, the two are off by 12.5% and 20.6%, or 16.1% and 19.5% with a rough value for SiMe4.", "The rates, and the cross sections away from the peak, aren't checked.", "On 240 measured photoelectron bands up to 20 eV, of 50 small closed-shell molecules with no metal (matched in order), G₀W₀ is off by a mean of 0.24 eV (1.6%) and at most 1.0 eV, which passes the limit of 3% that was set beforehand. On 58 measured first bands of closed shells, many with heavy atoms, G₀W₀ is off by a mean of 0.15 eV (1.3%) and at most 0.5 eV, which passes the limit of 3% that was set beforehand. Radicals' aren't checked.", "On 16 measured polarisabilities (of hydrides, halides, three metallocenes and OsO4), ωB97M-V is off by a mean of 0.31 Å³ (3.6%), which passes the limit of 6% that was set beforehand, as do its trends. It had no case like this one, so this counts as unchecked."], "vertical_ionisation_energy_eV": {"ωB97M-V": 9.52, "PBE0-D3(BJ)": 9.37, "r²SCAN-D4": 9.27, "B2GP-PLYP-D3(BJ)": 9.53, "CCSD(T)": 9.67}, "Hartree–Fock_orbitals_[binding_eV,kinetic_eV,electrons]": [[10.3, 13.8, 6, "moved to the ionisation energy"], [13.2, 14.7, 10], [13.6, 13.4, 6], [16.6, 11.3, 2], [19.6, 8.7, 6], [21.8, 6.1, 2]], "BEB_cross_section_Å²": {"10 eV": 0.322, "12 eV": 1.71, "15 eV": 4.68, "20 eV": 10.2, "30 eV": 17.4, "50 eV": 21.5, "70 eV": 21.4, "100 eV": 19.6, "200 eV": 14.3, "500 eV": 7.81, "1000 eV": 4.6}, "its_peak": {"eV": 58, "Å²": 21.7}, "BEB_rate_coefficient_for_Maxwellian_electrons_m³_per_s": {"kT = 2 eV": {"value": 8.5e-16, "with_the_methods'_highest_and_lowest_ionisation_energies": [7.9e-16, 9.9e-16]}, "kT = 3 eV": {"value": 6.3e-15, "with_the_methods'_highest_and_lowest_ionisation_energies": [6e-15, 7e-15]}, "kT = 5 eV": {"value": 3.8e-14, "with_the_methods'_highest_and_lowest_ionisation_energies": [3.7e-14, 4e-14]}, "kT = 10 eV": {"value": 1.8e-13, "with_the_methods'_highest_and_lowest_ionisation_energies": [1.7e-13, 1.8e-13]}}, "on_G₀W₀'s_levels": {"G₀W₀_levels_[binding_eV,kinetic_eV,electrons,make-up]": [[9.9, 14.0, 6, "40% Si 3p, 38% Ge 4p"], [12.6, 14.7, 10, "58% H 1s, 38% Si 3p"], [12.9, 13.2, 6, "52% H 1s, 40% Si 3p"], [15.3, 11.3, 2, "34% H 1s, 28% Si 3p"], [17.8, 8.7, 6, "49% Si 3s, 40% H 1s"], [19.3, 6.0, 2, "38% Si 3s, 33% Ge 4s"]], "BEB_cross_section_Å²": {"10 eV": 0.0695, "12 eV": 1.32, "15 eV": 4.97, "20 eV": 11.2, "30 eV": 18.9, "50 eV": 23.0, "70 eV": 22.7, "100 eV": 20.7, "200 eV": 15.0, "500 eV": 8.19, "1000 eV": 4.81}, "its_peak": {"eV": 56, "Å²": 23.1}, "BEB_rate_coefficient_for_Maxwellian_electrons_m³_per_s": {"kT = 2 eV": 7.9e-16, "kT = 3 eV": 6.3e-15, "kT = 5 eV": 4e-14, "kT = 10 eV": 1.9e-13}, "agreement": "Its first level, at 9.88 eV, is 3% above ωB97M-V's vertical ionisation energy without its spin–orbit shift. Its peak is 7% above that on Hartree–Fock's levels, and its rate at kT = 3 eV is within 1% of theirs."}, "in_ωB97M-V": {"dipole_moment_D": 0.0, "mean_polarisability_Å³": 23.6}, "atoms_in_ωB97X-D3(BJ)_Å": "Ge 0.000 0.000 0.000; Si -0.531 -2.254 0.434; H 0.199 -3.144 -0.507; H -1.992 -2.479 0.267; H -0.149 -2.614 1.826; Si -1.176 1.388 1.498; H -0.853 2.816 1.238; H -0.804 1.061 2.900; H -2.641 1.192 1.335; Si 2.317 0.329 0.279; H 3.074 -0.542 -0.660; H 2.719 -0.005 1.671; H 2.671 1.747 0.006; Si -0.609 0.539 -2.212; H 0.127 -0.327 -3.172; H -0.283 1.960 -2.504; H -2.069 0.333 -2.406", "run_times": ["ωB97X-D3(BJ) relaxations of a neutral species, with its vibrations, and its single points in four functionals and with spin–orbit coupling, and its ions at that structure, its Hartree–Fock orbitals and its dipole in small fields, in PySCF (17 atoms): 819 s on 8 vCPUs (AMD EPYC).", "ωB97X-D3(BJ) single points of a neutral and its cation, with the neutral's Hartree–Fock orbitals and G0W0 levels, in PySCF (17 atoms): 124 s on 4 vCPUs (Intel Xeon)."]}